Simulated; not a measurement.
{"formula": "ZnHfN2", "space_group": "P3m1", "property": "surface energy and band edges", "of": {"face": "(2 0 -2 1)", "terminations": ["N, with Zn at 0.50 Å beneath it as cut", "N, with Hf at 0.56 Å beneath it as cut"]}, "method": {"name": "r²SCAN on a slab", "program": "dft"}, "notes": ["The cut parts a slightly buckled plane of atoms, and a face that ends in the whole plane can have very different values.", "The Hf–Hf and Zn–Hf pairs were taken for bonds by their distances alone. Here those atoms are at most weakly bonded to each other, so those pairs are better read as contacts.", "The slab's two sides differ, so its energy and stress are their means, and any pair of numbers is in the order of the terminations.", "The slab is bare and stoichiometric. A learned potential (PET-OMat) chose its cut.", "The values leave out spin–orbit coupling.", "The remaining notes are on the crystal's structure and ground state.", "The gap in r²SCAN is typically 20 to 30% too narrow, by our tests."], "caution": "Some of these results are doubtful; see the notes after them.", "values": {"mean_surface_energy_J_per_m2": null, "ionisation_energy_eV": null, "electron_affinity_eV": null}, "structure": {"cell": {"a": 3.246, "c": 5.281}, "sites": [["Zn", "1a", 0, 0, 0], ["Hf", "1b", "1/3", "2/3", 0.4493], ["N", "1a", 0, 0, 0.6345], ["N", "1c", "2/3", "1/3", 0.1946]], "relaxed_in": "r²SCAN", "starting_structure": "a calculated one from the Materials Project", "slab": {"atoms": 48, "thickness_A": 16.3, "surface_cell": {"a": 3.25, "b": 11.05, "gamma": 81.6}}}, "ground_state": {"method": "r²SCAN", "program": "dft", "energy_above_hull_meV_per_atom": 0, "magnetic_order": "none"}, "notes_on_the_results": {"notes": ["As cut, the slab has an electric field inside, from a polar cut or from charge that passes between its sides, and it wasn't relaxed. Another termination of this face needn't have one. Such a field tilts a slab's levels, and makes its energy depend on its thickness. So its figures are unreliable, and none is given as a value.", "The cut breaks 11.3 Hf–Hf (3.25 Å), 11.3 Hf–N (2.11 to 2.31 Å), 8.5 Zn–Hf (3.02 Å) and 8.5 Zn–N (2.14 Å) bonds per nm², for the two new faces together.", "The remaining notes are on the crystal's structure and ground state.", "Learned potentials relaxed some other structures of this formula and put them higher, and DFT didn't calculate them, so one may still be lower."], "on_the_method": {"known_error": "None applies, since it gives no value."}}, "run_times": {"this_property": ["The learned potential PET-OMat, first guess at the structure, which DFT may not use (4 atoms): 12 s on 4 vCPUs (Intel Xeon).", "The learned potential PET-OMat, screening and relaxations of candidate slabs, 5 runs (at most 128 atoms): from 30 s (1 face) to 3.1 min (12 faces) on 16 vCPUs, summing to 6.1 min.", "r²SCAN single point, 11 runs: from 21 s (8 atoms, 2,210 k-points) to 2.9 min (48 atoms, 85 k-points, cell with vacuum) on 16 vCPUs (AMD EPYC), summing to 13 min.", "r²SCAN single point, 10 runs: from 6 s (4 atoms, 240 k-points) to 1.7 min (4 atoms, 4,131 k-points) on 4 vCPUs, summing to 6.3 min.", "r²SCAN relaxation in a fixed cell, 5 runs (cell with vacuum): from 15 s (24 atoms, 15 k-points, 6 steps) to 88 s (32 atoms, 84 k-points, 6 steps) on 16 vCPUs, summing to 3.6 min.", "HSE06 single point with band energies, 2 runs (4 atoms, 240 k-points, bands at 1 k-point): 9 to 12 s each on 16 vCPUs.", "r²SCAN single point with band energies, 2 runs (4 atoms, bands at 1 k-point): 5 s (196 k-points) and 7 s (240 k-points) on 4 vCPUs (AMD EPYC).", "r²SCAN single point with band energies (44 atoms, 16 k-points, bands at 38 k-points, cell with vacuum): 60 s on 16 vCPUs (AMD EPYC).", "HSE06 single point, 2 runs (cell with vacuum): 7.3 min (24 atoms, 28 k-points) and 8.3 min (28 atoms, 9 k-points) on 16 vCPUs.", "Together these used 11 vCPU-hours.", "These runs were for 5 cuts of its faces together."]}}